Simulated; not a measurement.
{"material": "amorphous AlYO₃ on GaAs", "family": "amorphous insulators on silicon, germanium and other cubic channels", "design": {"channel": "GaAs", "host": "Al", "guest": "Y", "share": 0.5, "nitrogen": 0}, "what": "one periodic stack of amorphous AlYO₃ and GaAs(001), with two interfaces", "formula": "Al28Ga48Y28As40O96", "method": "A stack is periodic, with two abrupt interfaces on GaAs(001), and has no native oxide, interlayer, hydrogen or fixed charge. Both of the channel's faces end in Ga. The insulator has just enough extra anions to take the electrons of the faces' cut bonds. The insulator was melted and quenched between the faces by the learned potential PET-MAD, with every mass set to 25 u, under restraints that keep the channel whole, its back bonds free of anions, the anions apart and the film unpolarised. Then r²SCAN relaxed it for up to about eight steps at one k-point, with the channel's inner planes held, and lined up the two sides by the potentials at their atoms. The insulator's edges are medians over 6 cells of the glass alone, which PET-MAD quenched and r²SCAN relaxed. They are from PBE0 with 1/ε∞ of exact exchange, in one snapshot of PET-MAD's zero-point and 300 K vibrations. The channel's edges are HSE06's at r²SCAN's lattice, with the valence edge raised as spin–orbit coupling raises r²SCAN's. The code is our DFT code, but for the channel's lattice and spin–orbit shift and the glass's ε∞, which are VASP's.", "check_against_measurements": {"summary": "This method failed its check, against internal photoemission from one group on 12 channels and photoemission from seven groups on silicon. Between channels, a change in the insulator's conduction edge over the channel's valence edge was 0.68 eV off (root mean square), where 0.5 was allowed and predicting no change gives 0.70. A change of insulator was 0.69 eV off for electrons, against 0.64, and 0.87 for holes, against 0.92. Without silica, both were about twice as far off as predicting no change. Against internal photoemission, the conduction edges of insulators other than silica lay 0.5 eV too low on silicon, on average, and 0.5 eV too high on germanium. Barriers for holes were 0.7 eV too high on average, and Al₂O₃'s and HfO₂'s on silicon 0.9 to 2.3 eV too high. Nine of the alloy channels weren't compared, SiGe among them. The channel's gap, which the barrier for electrons subtracts, is unchecked, as are the density, the permittivity and the bonds.", "properties": {}}, "caveats": ["The potential feels no long-range field, and it sets where the ions near the interface end up, and so the interface's dipole. Melting eight pairs again in r²SCAN moved their mean barriers by up to 0.7 eV, and the standard errors leave that out.", "A stack has a gap if r²SCAN gives it over 0.3 eV at its one k-point. The others are averaged in, and the mean is unsound if they are the majority.", "By our own rule, a cell is partly crystallised if its cations' strongest Bragg peak is over half a perfect crystal's. Glassy ones have 0.15 to 0.4 of it, and some lie between.", "The hybrid's gaps of these glasses can miss those of real films by about 2 eV either way. Silica's is 9.9 eV against a measured 8.9 (Afanas'ev and Stesmans, 2000)."], "against_photoemission": "This very pair wasn't compared. In the check's Al₂O₃ on GaAs, the insulator's conduction edge over the channel's valence edge is 0.12 eV below one group's measured value, and the barrier for holes is 1.19 eV above what follows from that group's gap of the insulator. In the check's AlLaO₃ on GaAs, the insulator's conduction edge over the channel's valence edge is 0.48 eV above one group's measured value, and the barrier for holes is 0.13 eV below what follows from that group's gap of the insulator. This design may miss by another amount.", "this_stack": {"electron_barrier_ev": 1.621, "hole_barrier_ev": 3.565, "r2scan_gap_at_one_k_point_ev": 1.883}, "mean_of_all_stacks": {"electron_barrier_ev": 2.01, "hole_barrier_ev": 3.177, "percent_with_a_gap": 100.0}, "partly_crystallised": false, "strongest_bragg_peak_of_the_cations": 0.229, "mean_atom_of_the_channel_faces": {"bonds_to_insulator_anions": 2.0, "bonds_to_insulator_cations": 0.062, "bonds_along_the_face": 0.0, "share_with_under_four_bonds": 0.0}, "largest_force_left_ev_angstrom": 0.055, "quench_ps": 13.8, "structure_from_learned_potential": {"lattice_angstrom": [[11.336, 0.0, 0.0], [0.0, 11.336, 0.0], [0.0, 0.0, 32.262]], "sites_fractional": [["Ga", 0.9931, 0.0015, 0.4377], ["Ga", 0.2865, 0.2855, 0.4435], ["Ga", 0.0108, 0.5275, 0.4488], ["Ga", 0.2428, 0.7346, 0.4406], ["Ga", 0.516, 0.0218, 0.4319], ["Ga", 0.7314, 0.2165, 0.4421], ["Ga", 0.5029, 0.4941, 0.4392], ["Ga", 0.7543, 0.7851, 0.4349], ["As", 0.1204, 0.3785, 0.4036], ["As", 0.3736, 0.1386, 0.3955], ["As", 0.133, 0.8803, 0.398], ["As", 0.3865, 0.6328, 0.3966], ["As", 0.6306, 0.3682, 0.398], ["As", 0.8753, 0.1294, 0.3946], ["As", 0.6232, 0.8841, 0.389], ["As", 0.8701, 0.6269, 0.4003], ["Ga", 0.0041, 0.2572, 0.3536], ["Ga", 0.2517, 0.0032, 0.3522], ["Ga", 0.0014, 0.7514, 0.3542], ["Ga", 0.2499, 0.5013, 0.3554], ["Ga", 0.5031, 0.2549, 0.3509], ["Ga", 0.7563, 0.0055, 0.3492], ["Ga", 0.4999, 0.7517, 0.3495], ["Ga", 0.7523, 0.5, 0.3535], ["As", 0.125, 0.125, 0.3075], ["As", 0.375, 0.375, 0.3075], ["As", 0.125, 0.625, 0.3075], ["As", 0.375, 0.875, 0.3075], ["As", 0.625, 0.125, 0.3075], ["As", 0.875, 0.375, 0.3075], ["As", 0.625, 0.625, 0.3075], ["As", 0.875, 0.875, 0.3075], ["Ga", 0.0, 0.0, 0.2635], ["Ga", 0.25, 0.25, 0.2635], ["Ga", 0.0, 0.5, 0.2635], ["Ga", 0.25, 0.75, 0.2635], ["Ga", 0.5, 0.0, 0.2635], ["Ga", 0.75, 0.25, 0.2635], ["Ga", 0.5, 0.5, 0.2635], ["Ga", 0.75, 0.75, 0.2635], ["As", 0.125, 0.375, 0.2196], ["As", 0.375, 0.125, 0.2196], ["As", 0.125, 0.875, 0.2196], ["As", 0.375, 0.625, 0.2196], ["As", 0.625, 0.375, 0.2196], ["As", 0.875, 0.125, 0.2196], ["As", 0.625, 0.875, 0.2196], ["As", 0.875, 0.625, 0.2196], ["Ga", 0.0, 0.25, 0.1757], ["Ga", 0.25, 0.0, 0.1757], ["Ga", 0.0, 0.75, 0.1757], ["Ga", 0.25, 0.5, 0.1757], ["Ga", 0.5, 0.25, 0.1757], ["Ga", 0.75, 0.0, 0.1757], ["Ga", 0.5, 0.75, 0.1757], ["Ga", 0.75, 0.5, 0.1757], ["As", 0.125, 0.125, 0.1318], ["As", 0.375, 0.375, 0.1318], ["As", 0.125, 0.625, 0.1318], ["As", 0.375, 0.875, 0.1318], ["As", 0.625, 0.125, 0.1318], ["As", 0.875, 0.375, 0.1318], ["As", 0.625, 0.625, 0.1318], ["As", 0.875, 0.875, 0.1318], ["Ga", 0.0008, 0.001, 0.0899], ["Ga", 0.2549, 0.2492, 0.0884], ["Ga", 0.0051, 0.4981, 0.0879], ["Ga", 0.2536, 0.7457, 0.0867], ["Ga", 0.4982, 0.0025, 0.0856], ["Ga", 0.7445, 0.2535, 0.088], ["Ga", 0.502, 0.4972, 0.0854], ["Ga", 0.7492, 0.7535, 0.0861], ["As", 0.1328, 0.3715, 0.0437], ["As", 0.3784, 0.1348, 0.0416], ["As", 0.1326, 0.882, 0.0475], ["As", 0.3802, 0.6234, 0.0371], ["As", 0.6157, 0.3624, 0.04], ["As", 0.8776, 0.1315, 0.0476], ["As", 0.6224, 0.881, 0.0394], ["As", 0.8883, 0.63, 0.0452], ["Ga", 0.0241, 0.2244, 0.003], ["Ga", 0.2346, 0.0235, 0.0018], ["Ga", 0.9892, 0.787, 0.0041], ["Ga", 0.2763, 0.4689, 0.9972], ["Ga", 0.4778, 0.2488, 0.9841], ["Ga", 0.7738, 0.9968, 0.0024], ["Ga", 0.5305, 0.7302, 0.9938], ["Ga", 0.7472, 0.505, 0.0107], ["O", 0.5344, 0.7455, 0.9361], ["O", 0.3763, 0.4003, 0.6417], ["O", 0.8939, 0.6789, 0.8129], ["O", 0.4394, 0.9486, 0.8796], ["O", 0.4344, 0.605, 0.7166], ["O", 0.8543, 0.8727, 0.6488], ["O", 0.6371, 0.1964, 0.6919], ["O", 0.1908, 0.5176, 0.9489], ["O", 0.7846, 0.2854, 0.8997], ["O", 0.5525, 0.5122, 0.4942], ["Y", 0.942, 0.8778, 0.5859], ["Al", 0.8865, 0.3755, 0.9285], ["O", 0.7519, 0.054, 0.7531], ["Y", 0.3198, 0.55, 0.8227], ["Y", 0.5555, 0.4746, 0.7474], ["Y", 0.148, 0.6828, 0.9172], ["O", 0.4877, 0.0825, 0.5513], ["O", 0.4584, 0.163, 0.6404], ["Al", 0.4802, 0.1772, 0.6942], ["Al", 0.1108, 0.0028, 0.5231], ["Al", 0.9216, 0.2654, 0.8565], ["O", 0.9717, 0.4135, 0.8828], ["O", 0.9063, 0.7243, 0.54], ["O", 0.0988, 0.8489, 0.6767], ["O", 0.3992, 0.0629, 0.7215], ["O", 0.5345, 0.0152, 0.8039], ["O", 0.6266, 0.6109, 0.7918], ["O", 0.1207, 0.7786, 0.5932], ["Al", 0.706, 0.8252, 0.636], ["O", 0.827, 0.3213, 0.8178], ["O", 0.2132, 0.516, 0.5542], ["Al", 0.0925, 0.4289, 0.5726], ["Y", 0.4968, 0.785, 0.6923], ["O", 0.206, 0.5756, 0.6843], ["Y", 0.6672, 0.3637, 0.5367], ["Al", 0.5908, 0.6261, 0.8433], ["O", 0.6892, 0.07, 0.8717], ["O", 0.3445, 0.3416, 0.9652], ["O", 0.4923, 0.3349, 0.5643], ["Y", 0.0191, 0.5062, 0.6578], ["O", 0.1769, 0.896, 0.7951], ["O", 0.9859, 0.5372, 0.5868], ["O", 0.3591, 0.4288, 0.4546], ["O", 0.041, 0.868, 0.5155], ["O", 0.6783, 0.6989, 0.6698], ["O", 0.7993, 0.0751, 0.9523], ["Al", 0.8845, 0.5706, 0.5465], ["Y", 0.1814, 0.3488, 0.92], ["O", 0.7385, 0.5328, 0.5529], ["O", 0.8518, 0.2542, 0.7223], ["Al", 0.9509, 0.8128, 0.6868], ["O", 0.9276, 0.1153, 0.8755], ["O", 0.6361, 0.2984, 0.7711], ["Y", 0.6243, 0.9717, 0.5208], ["O", 0.6051, 0.8432, 0.7463], ["Y", 0.7571, 0.7231, 0.7638], ["O", 0.299, 0.7918, 0.9069], ["O", 0.8193, 0.4581, 0.6535], ["O", 0.6804, 0.7324, 0.8681], ["O", 0.8899, 0.6386, 0.8899], ["Y", 0.3186, 0.57, 0.6171], ["Al", 0.5354, 0.0613, 0.8568], ["O", 0.938, 0.018, 0.8054], ["O", 0.8276, 0.975, 0.5348], ["O", 0.6337, 0.0972, 0.4632], ["Y", 0.9808, 0.986, 0.9316], ["O", 0.7526, 0.5355, 0.7314], ["O", 0.0443, 0.29, 0.558], ["O", 0.8844, 0.8814, 0.4517], ["O", 0.2492, 0.9852, 0.6355], ["O", 0.2247, 0.4143, 0.8582], ["O", 0.2443, 0.3721, 0.7751], ["O", 0.0437, 0.0468, 0.5713], ["O", 0.0375, 0.379, 0.7123], ["Y", 0.2047, 0.0156, 0.7018], ["O", 0.4983, 0.2103, 0.8498], ["Y", 0.7093, 0.6182, 0.9243], ["Al", 0.7793, 0.5851, 0.68], ["Al", 0.3511, 0.144, 0.5357], ["O", 0.7855, 0.2727, 0.4918], ["O", 0.281, 0.7684, 0.4963], ["Al", 0.1358, 0.3733, 0.8139], ["O", 0.6477, 0.6178, 0.9885], ["O", 0.5747, 0.1978, 0.9432], ["O", 0.1427, 0.3959, 0.6244], ["Al", 0.7141, 0.2004, 0.7389], ["Y", 0.437, 0.9812, 0.6091], ["O", 0.9148, 0.8505, 0.7388], ["O", 0.1625, 0.0041, 0.892], ["Y", 0.6004, 0.6765, 0.5449], ["O", 0.3161, 0.2462, 0.4981], ["Y", 0.1249, 0.1881, 0.6125], ["O", 0.0172, 0.0765, 0.7249], ["O", 0.7661, 0.2475, 0.579], ["O", 0.8095, 0.4742, 0.9577], ["O", 0.332, 0.9905, 0.9596], ["Y", 0.3644, 0.9402, 0.7796], ["O", 0.4762, 0.8496, 0.5516], ["O", 0.1258, 0.6377, 0.4603], ["O", 0.1119, 0.6464, 0.8519], ["O", 0.2849, 0.1035, 0.8004], ["O", 0.0226, 0.4806, 0.8039], ["Y", 0.1145, 0.0583, 0.8301], ["Al", 0.2874, 0.6635, 0.7211], ["Al", 0.4504, 0.7876, 0.8936], ["O", 0.1016, 0.0981, 0.9778], ["O", 0.448, 0.5851, 0.5696], ["Y", 0.0802, 0.7397, 0.792], ["Al", 0.8305, 0.7591, 0.8574], ["Al", 0.8351, 0.0038, 0.8485], ["O", 0.4469, 0.6844, 0.8514], ["O", 0.7552, 0.886, 0.8131], ["Al", 0.2958, 0.9499, 0.9107], ["O", 0.3212, 0.822, 0.7233], ["O", 0.9733, 0.5178, 0.5049], ["Al", 0.3697, 0.8838, 0.5131], ["Al", 0.8719, 0.8459, 0.5049], ["O", 0.5771, 0.9078, 0.6472], ["O", 0.231, 0.6395, 0.7711], ["O", 0.9189, 0.6593, 0.6866], ["O", 0.711, 0.7997, 0.5835], ["O", 0.0386, 0.0876, 0.4846], ["Y", 0.1144, 0.6854, 0.5283], ["Y", 0.2525, 0.3754, 0.6998], ["O", 0.9537, 0.206, 0.6484], ["Y", 0.6422, 0.3383, 0.8433], ["O", 0.628, 0.5066, 0.8758], ["O", 0.8938, 0.8857, 0.8786], ["O", 0.4298, 0.3068, 0.7218], ["Al", 0.6553, 0.9545, 0.7792], ["O", 0.4684, 0.4384, 0.8069], ["O", 0.0636, 0.8064, 0.9529], ["O", 0.269, 0.0049, 0.5271], ["Al", 0.7085, 0.1569, 0.9205], ["O", 0.2976, 0.2082, 0.5821], ["Al", 0.0062, 0.2212, 0.7003], ["Al", 0.2037, 0.8329, 0.6348], ["Al", 0.9068, 0.0039, 0.7537], ["Y", 0.4009, 0.2505, 0.7895], ["Y", 0.3799, 0.4465, 0.5237], ["Y", 0.7785, 0.2703, 0.6454], ["Y", 0.8864, 0.4099, 0.761], ["Al", 0.4148, 0.283, 0.6087], ["O", 0.7128, 0.7923, 0.4922], ["O", 0.062, 0.248, 0.8294], ["O", 0.171, 0.2002, 0.6836], ["O", 0.4682, 0.9333, 0.4759], ["O", 0.8747, 0.8833, 0.9831], ["O", 0.0053, 0.3026, 0.9521], ["Al", 0.9743, 0.5574, 0.8515], ["O", 0.3429, 0.7607, 0.6396], ["Y", 0.9053, 0.1752, 0.5349]]}, "structure_after_r2scan": {"lattice_angstrom": [[11.336, 0.0, 0.0], [0.0, 11.336, 0.0], [0.0, 0.0, 32.262]], "sites_fractional": [["Ga", 0.9864, 0.9926, 0.4369], ["Ga", 0.2804, 0.2754, 0.4427], ["Ga", 0.003, 0.5193, 0.4474], ["Ga", 0.2347, 0.7264, 0.4388], ["Ga", 0.5144, 0.0143, 0.4333], ["Ga", 0.7253, 0.2083, 0.4426], ["Ga", 0.4946, 0.486, 0.439], ["Ga", 0.7502, 0.7786, 0.4341], ["As", 0.1164, 0.3726, 0.4031], ["As", 0.3727, 0.1317, 0.3958], ["As", 0.1297, 0.8763, 0.3974], ["As", 0.3831, 0.6281, 0.3963], ["As", 0.6272, 0.3633, 0.3985], ["As", 0.8713, 0.1252, 0.3948], ["As", 0.6206, 0.8808, 0.3888], ["As", 0.8659, 0.6225, 0.3993], ["Ga", 0.0008, 0.2532, 0.3533], ["Ga", 0.2499, 0.0003, 0.352], ["Ga", 0.9984, 0.7486, 0.3538], ["Ga", 0.247, 0.4973, 0.355], ["Ga", 0.5003, 0.251, 0.3511], ["Ga", 0.7534, 0.0027, 0.3491], ["Ga", 0.4974, 0.7488, 0.3495], ["Ga", 0.7484, 0.496, 0.3532], ["As", 0.125, 0.125, 0.3075], ["As", 0.375, 0.375, 0.3075], ["As", 0.125, 0.625, 0.3075], ["As", 0.375, 0.875, 0.3075], ["As", 0.625, 0.125, 0.3075], ["As", 0.875, 0.375, 0.3075], ["As", 0.625, 0.625, 0.3075], ["As", 0.875, 0.875, 0.3075], ["Ga", 0.0, 0.0, 0.2635], ["Ga", 0.25, 0.25, 0.2635], ["Ga", 0.0, 0.5, 0.2635], ["Ga", 0.25, 0.75, 0.2635], ["Ga", 0.5, 0.0, 0.2635], ["Ga", 0.75, 0.25, 0.2635], ["Ga", 0.5, 0.5, 0.2635], ["Ga", 0.75, 0.75, 0.2635], ["As", 0.125, 0.375, 0.2196], ["As", 0.375, 0.125, 0.2196], ["As", 0.125, 0.875, 0.2196], ["As", 0.375, 0.625, 0.2196], ["As", 0.625, 0.375, 0.2196], ["As", 0.875, 0.125, 0.2196], ["As", 0.625, 0.875, 0.2196], ["As", 0.875, 0.625, 0.2196], ["Ga", 0.0, 0.25, 0.1757], ["Ga", 0.25, 0.0, 0.1757], ["Ga", 0.0, 0.75, 0.1757], ["Ga", 0.25, 0.5, 0.1757], ["Ga", 0.5, 0.25, 0.1757], ["Ga", 0.75, 0.0, 0.1757], ["Ga", 0.5, 0.75, 0.1757], ["Ga", 0.75, 0.5, 0.1757], ["As", 0.125, 0.125, 0.1318], ["As", 0.375, 0.375, 0.1318], ["As", 0.125, 0.625, 0.1318], ["As", 0.375, 0.875, 0.1318], ["As", 0.625, 0.125, 0.1318], ["As", 0.875, 0.375, 0.1318], ["As", 0.625, 0.625, 0.1318], ["As", 0.875, 0.875, 0.1318], ["Ga", 0.0008, 0.0006, 0.0895], ["Ga", 0.2541, 0.249, 0.0879], ["Ga", 0.0047, 0.4974, 0.0879], ["Ga", 0.2535, 0.7453, 0.0867], ["Ga", 0.4974, 0.0016, 0.0854], ["Ga", 0.7435, 0.254, 0.0879], ["Ga", 0.5009, 0.4966, 0.0852], ["Ga", 0.7484, 0.7522, 0.0858], ["As", 0.1274, 0.3676, 0.0433], ["As", 0.3748, 0.1306, 0.0409], ["As", 0.1312, 0.8794, 0.047], ["As", 0.3757, 0.6198, 0.037], ["As", 0.6119, 0.3595, 0.0398], ["As", 0.8734, 0.1288, 0.0475], ["As", 0.6177, 0.8764, 0.039], ["As", 0.8864, 0.6264, 0.0446], ["Ga", 0.0178, 0.2193, 0.0022], ["Ga", 0.2293, 0.0197, 0.0004], ["Ga", 0.9865, 0.783, 0.0043], ["Ga", 0.2698, 0.4654, 0.997], ["Ga", 0.4721, 0.2456, 0.9838], ["Ga", 0.768, 0.9933, 0.0029], ["Ga", 0.5246, 0.7237, 0.9932], ["Ga", 0.7439, 0.5021, 0.0103], ["O", 0.5187, 0.7282, 0.9354], ["O", 0.3619, 0.3818, 0.6409], ["O", 0.8781, 0.6633, 0.8115], ["O", 0.4275, 0.9314, 0.8786], ["O", 0.4185, 0.5853, 0.7169], ["O", 0.8386, 0.8488, 0.645], ["O", 0.6216, 0.1776, 0.6915], ["O", 0.1835, 0.511, 0.9484], ["O", 0.7737, 0.2719, 0.8983], ["O", 0.5411, 0.5003, 0.4947], ["Y", 0.9449, 0.8669, 0.5855], ["Al", 0.8744, 0.3644, 0.927], ["O", 0.7364, 0.0333, 0.7528], ["Y", 0.3025, 0.5311, 0.8209], ["Y", 0.5394, 0.4536, 0.7464], ["Y", 0.1324, 0.672, 0.9159], ["O", 0.4793, 0.0675, 0.5515], ["O", 0.4447, 0.1458, 0.6396], ["Al", 0.4648, 0.1587, 0.6933], ["Al", 0.1038, 0.993, 0.5218], ["Al", 0.9049, 0.2525, 0.8547], ["O", 0.9557, 0.4005, 0.8804], ["O", 0.8969, 0.7161, 0.5412], ["O", 0.0802, 0.8311, 0.6743], ["O", 0.3845, 0.0443, 0.7206], ["O", 0.5212, 0.9896, 0.8031], ["O", 0.6162, 0.5854, 0.7918], ["O", 0.115, 0.7594, 0.5921], ["Al", 0.6884, 0.8075, 0.6318], ["O", 0.808, 0.3075, 0.8163], ["O", 0.2002, 0.5016, 0.5525], ["Al", 0.0776, 0.4181, 0.5708], ["Y", 0.483, 0.7642, 0.6908], ["O", 0.1882, 0.5569, 0.6841], ["Y", 0.6582, 0.352, 0.5368], ["Al", 0.573, 0.6063, 0.8424], ["O", 0.677, 0.0555, 0.8709], ["O", 0.3389, 0.3378, 0.9658], ["O", 0.4825, 0.3192, 0.564], ["Y", 0.0023, 0.488, 0.6571], ["O", 0.161, 0.8803, 0.794], ["O", 0.9709, 0.5233, 0.5866], ["O", 0.3514, 0.4191, 0.4536], ["O", 0.0342, 0.8574, 0.5157], ["O", 0.66, 0.6766, 0.6634], ["O", 0.7895, 0.0672, 0.9519], ["Al", 0.8734, 0.5626, 0.5458], ["Y", 0.1733, 0.3399, 0.9211], ["O", 0.7275, 0.5238, 0.5522], ["O", 0.836, 0.2345, 0.722], ["Al", 0.9323, 0.7935, 0.6848], ["O", 0.9158, 0.1022, 0.8739], ["O", 0.6156, 0.2751, 0.7705], ["Y", 0.6172, 0.9506, 0.5233], ["O", 0.595, 0.818, 0.7451], ["Y", 0.7438, 0.6983, 0.7621], ["O", 0.2852, 0.7785, 0.9059], ["O", 0.8044, 0.4369, 0.6522], ["O", 0.6597, 0.7155, 0.8667], ["O", 0.8697, 0.6251, 0.8878], ["Y", 0.3011, 0.5498, 0.6158], ["Al", 0.5235, 0.0416, 0.8552], ["O", 0.9228, 0.9979, 0.8046], ["O", 0.8212, 0.9643, 0.5354], ["O", 0.6305, 0.0887, 0.4651], ["Y", 0.9706, 0.9769, 0.931], ["O", 0.732, 0.516, 0.7284], ["O", 0.0311, 0.2784, 0.557], ["O", 0.8801, 0.8724, 0.4519], ["O", 0.2409, 0.962, 0.6359], ["O", 0.2073, 0.3956, 0.8574], ["O", 0.2289, 0.3581, 0.7745], ["O", 0.0397, 0.0359, 0.5705], ["O", 0.0219, 0.3594, 0.7112], ["Y", 0.1902, 0.9981, 0.7007], ["O", 0.4831, 0.1892, 0.8477], ["Y", 0.6927, 0.6026, 0.9228], ["Al", 0.7604, 0.5653, 0.6769], ["Al", 0.3448, 0.1308, 0.5347], ["O", 0.7792, 0.2669, 0.4921], ["O", 0.2716, 0.7569, 0.4947], ["Al", 0.1179, 0.3583, 0.8125], ["O", 0.6478, 0.6185, 0.9887], ["O", 0.5651, 0.1919, 0.9423], ["O", 0.13, 0.3846, 0.6229], ["Al", 0.6982, 0.18, 0.7385], ["Y", 0.4245, 0.965, 0.6078], ["O", 0.8968, 0.8332, 0.7366], ["O", 0.1507, 0.9914, 0.8904], ["Y", 0.582, 0.6601, 0.5429], ["O", 0.312, 0.2348, 0.4974], ["Y", 0.1126, 0.1798, 0.6113], ["O", 0.0023, 0.059, 0.7244], ["O", 0.7549, 0.2322, 0.5782], ["O", 0.7974, 0.4625, 0.9567], ["O", 0.3225, 0.9829, 0.9576], ["Y", 0.3481, 0.9229, 0.7786], ["O", 0.4586, 0.8332, 0.5511], ["O", 0.118, 0.6289, 0.4581], ["O", 0.0949, 0.6319, 0.8508], ["O", 0.2696, 0.0867, 0.7988], ["O", 0.0063, 0.467, 0.8022], ["Y", 0.0991, 0.0444, 0.8285], ["Al", 0.2722, 0.6462, 0.7199], ["Al", 0.4363, 0.7703, 0.8922], ["O", 0.0958, 0.0942, 0.9768], ["O", 0.4341, 0.5667, 0.5695], ["Y", 0.0648, 0.7238, 0.791], ["Al", 0.8094, 0.7482, 0.8551], ["Al", 0.8222, 0.9892, 0.8483], ["O", 0.4289, 0.6653, 0.85], ["O", 0.7424, 0.8641, 0.8131], ["Al", 0.2837, 0.9364, 0.9094], ["O", 0.3074, 0.8044, 0.7227], ["O", 0.9659, 0.5136, 0.5043], ["Al", 0.3601, 0.8723, 0.5112], ["Al", 0.8636, 0.8362, 0.5051], ["O", 0.5622, 0.89, 0.6469], ["O", 0.2155, 0.6247, 0.7701], ["O", 0.8992, 0.6401, 0.6861], ["O", 0.6817, 0.7973, 0.5786], ["O", 0.0293, 0.0779, 0.4842], ["Y", 0.1068, 0.6737, 0.5259], ["Y", 0.2365, 0.3595, 0.6994], ["O", 0.9397, 0.1878, 0.6475], ["Y", 0.6235, 0.3222, 0.8422], ["O", 0.6073, 0.4882, 0.8758], ["O", 0.876, 0.8713, 0.8793], ["O", 0.4129, 0.2881, 0.7207], ["Al", 0.6425, 0.9301, 0.7784], ["O", 0.4527, 0.4195, 0.8065], ["O", 0.055, 0.7995, 0.9521], ["O", 0.2612, 0.994, 0.5247], ["Al", 0.6969, 0.1452, 0.9195], ["O", 0.2866, 0.192, 0.5809], ["Al", 0.991, 0.2024, 0.6995], ["Al", 0.1932, 0.8112, 0.635], ["Al", 0.8915, 0.9851, 0.7527], ["Y", 0.3849, 0.2333, 0.7881], ["Y", 0.3688, 0.4303, 0.5229], ["Y", 0.7631, 0.2496, 0.6444], ["Y", 0.8709, 0.3922, 0.7596], ["Al", 0.4038, 0.2661, 0.6078], ["O", 0.7077, 0.7809, 0.4911], ["O", 0.0401, 0.233, 0.8244], ["O", 0.1561, 0.1829, 0.6826], ["O", 0.4645, 0.9206, 0.4758], ["O", 0.8737, 0.8832, 0.9854], ["O", 0.9962, 0.2971, 0.9512], ["Al", 0.9562, 0.5445, 0.8499], ["O", 0.3283, 0.7341, 0.6414], ["Y", 0.8941, 0.1617, 0.5336]]}, "definitions": "The barrier for holes is the channel's valence edge less the insulator's, and that for electrons is the insulator's conduction edge less the channel's. By our own rule, the glass's valence edge passes over one filled level for every 20 anions, which in oxides usually puts it 0.2 to 0.7 eV under the highest, and with nitrogen can put it further. Its conduction edge passes over up to as many empty levels that are spread over fewer than ten atoms.", "run_times": ["r²SCAN and HSE06 on the channel's crystal in our DFT code (8 atoms): 46 s on 16 vCPUs (Intel Xeon).", "melt, quench and vibrations of the glass with PET-MAD, 6 runs (110 atoms): 1,494 to 2,301 s each on 4 vCPUs (AMD EPYC).", "r²SCAN relaxation of the glass in our DFT code, 6 runs (110 atoms): 90 to 662 s each on 16 vCPUs (AMD EPYC, Intel Xeon).", "levels of the glass in our DFT code, once with HSE06 and twice with dielectric-dependent PBE0, 6 runs (110 atoms): 173 to 328 s each on 16 vCPUs (AMD EPYC, Intel Xeon).", "melt and quench of the insulator on the channel with PET-MAD, 10 runs (240 atoms): 968 to 1,513 s each on 16 vCPUs (AMD EPYC, Intel Xeon).", "r²SCAN relaxation of the stack in our DFT code, 10 runs (240 atoms): 226 to 551 s each on 16 vCPUs (Intel Xeon)."]}